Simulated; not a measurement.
{"formula": "C10H13NO2S", "space_group": "P-1", "property": "electric field gradients and quadrupole couplings", "method": {"name": "r²SCAN+rVV10", "program": "dft", "known_error": "In our tests on 74 crystals, 83 quadrupole couplings of various elements lay typically 10% from the measured ones, and within 25% four times in five, though small ones can be far off."}, "notes": ["The gradients are for atoms at rest. Vzz is the tensor's principal value of largest size. A coupling is the size of eQVzz/h, for the isotope's tabulated quadrupole moment Q (Stone, IAEA, INDC(NDS)-0833, 2021). A site's number counts its element's sites in the structure's order.", "Our tests had no ²H, and no ¹⁴N in a molecule. Where water or a CH₃, NH₃ or NH₄ group turns, a measured coupling is an average, and can be far smaller.", "The remaining notes are on the crystal's structure and ground state.", "In a crystal of molecules, the gap in r²SCAN+rVV10 was typically 35 to 45% narrower than by G₀W₀ in our tests."], "structure": {"cell": {"a": 7.239, "b": 8.222, "c": 9.335, "alpha": 87.37, "beta": 74.75, "gamma": 69.55}, "sites": [["C", "2i", 0.0801, 0.2259, 0.4397], ["C", "2i", 0.0908, 0.0817, 0.6679], ["C", "2i", 0.1086, 0.8096, 0.2655], ["C", "2i", 0.1188, 0.6626, 0.4962], ["C", "2i", 0.1858, 0.0986, 0.5208], ["C", "2i", 0.2117, 0.683, 0.3481], ["C", "2i", 0.2302, 0.5244, 0.5843], ["C", "2i", 0.2818, 0.4392, 0.9848], ["C", "2i", 0.3837, 0.157, 0.8457], ["C", "2i", 0.3681, 0.2671, 0.9744], ["H", "2i", 0.1221, 0.4835, 0.6697], ["H", "2i", 0.1548, 0.2409, 0.3254], ["H", "2i", 0.1318, 0.0997, 0.9806], ["H", "2i", 0.1813, 0.8228, 0.1501], ["H", "2i", 0.2163, 0.5122, 0.8995], ["H", "2i", 0.3297, 0.2391, 0.7586], ["H", "2i", 0.3156, 0.5749, 0.6402], ["H", "2i", 0.2749, 0.5133, 0.0802], ["H", "2i", 0.3381, 0.4114, 0.5133], ["H", "2i", 0.3411, 0.0144, 0.4714], ["H", "2i", 0.366, 0.5966, 0.2964], ["H", "2i", 0.4322, 0.1984, 0.0621], ["H", "2i", 0.5425, 0.0734, 0.7978], ["O", "2i", 0.0993, 0.84, 0.8608], ["O", "2i", 0.4254, 0.8319, 0.6822], ["N", "2i", 0.264, 0.0431, 0.8993], ["S", "2i", 0.228, 0.9309, 0.7765]], "relaxed_in": "r²SCAN+rVV10", "starting_structure": "a measured one from the Crystallography Open Database"}, "values": {"sites": {"C1": {"Vzz_1e21_V_per_m2": 2.78, "asymmetry": 0.09}, "C2": {"Vzz_1e21_V_per_m2": -2.1, "asymmetry": 0.17}, "C3": {"Vzz_1e21_V_per_m2": 2.9, "asymmetry": 0.18}, "C4": {"Vzz_1e21_V_per_m2": 3.49, "asymmetry": 0.18}, "C5": {"Vzz_1e21_V_per_m2": 3.24, "asymmetry": 0.2}, "C6": {"Vzz_1e21_V_per_m2": 2.7, "asymmetry": 0.11}, "C7": {"Vzz_1e21_V_per_m2": 0.84, "asymmetry": 0.37}, "C8": {"Vzz_1e21_V_per_m2": 3.32, "asymmetry": 0.29}, "C9": {"Vzz_1e21_V_per_m2": 3.18, "asymmetry": 0.2}, "C10": {"Vzz_1e21_V_per_m2": 2.75, "asymmetry": 0.76}, "H1": {"Vzz_1e21_V_per_m2": 2.79, "asymmetry": 0.05, "isotope": "2H", "quadrupole_coupling_size_MHz": 0.193, "highest_NQR_line_MHz": 0.147}, "H2": {"Vzz_1e21_V_per_m2": 2.86, "asymmetry": 0.07, "isotope": "2H", "quadrupole_coupling_size_MHz": 0.197, "highest_NQR_line_MHz": 0.151}, "H3": {"Vzz_1e21_V_per_m2": 3.07, "asymmetry": 0.2, "isotope": "2H", "quadrupole_coupling_size_MHz": 0.212, "highest_NQR_line_MHz": 0.17}, "H4": {"Vzz_1e21_V_per_m2": 2.79, "asymmetry": 0.07, "isotope": "2H", "quadrupole_coupling_size_MHz": 0.193, "highest_NQR_line_MHz": 0.148}, "H5": {"Vzz_1e21_V_per_m2": 2.87, "asymmetry": 0.04, "isotope": "2H", "quadrupole_coupling_size_MHz": 0.199, "highest_NQR_line_MHz": 0.151}, "H6": {"Vzz_1e21_V_per_m2": 2.62, "asymmetry": 0.06, "isotope": "2H", "quadrupole_coupling_size_MHz": 0.181, "highest_NQR_line_MHz": 0.138}, "H7": {"Vzz_1e21_V_per_m2": 2.75, "asymmetry": 0.03, "isotope": "2H", "quadrupole_coupling_size_MHz": 0.19, "highest_NQR_line_MHz": 0.144}, "H8": {"Vzz_1e21_V_per_m2": 2.94, "asymmetry": 0.04, "isotope": "2H", "quadrupole_coupling_size_MHz": 0.203, "highest_NQR_line_MHz": 0.154}, "H9": {"Vzz_1e21_V_per_m2": 2.74, "asymmetry": 0.04, "isotope": "2H", "quadrupole_coupling_size_MHz": 0.189, "highest_NQR_line_MHz": 0.144}, "H10": {"Vzz_1e21_V_per_m2": 2.89, "asymmetry": 0.05, "isotope": "2H", "quadrupole_coupling_size_MHz": 0.2, "highest_NQR_line_MHz": 0.152}, "H11": {"Vzz_1e21_V_per_m2": 2.84, "asymmetry": 0.06, "isotope": "2H", "quadrupole_coupling_size_MHz": 0.196, "highest_NQR_line_MHz": 0.15}, "H12": {"Vzz_1e21_V_per_m2": 2.82, "asymmetry": 0.06, "isotope": "2H", "quadrupole_coupling_size_MHz": 0.195, "highest_NQR_line_MHz": 0.149}, "H13": {"Vzz_1e21_V_per_m2": 2.67, "asymmetry": 0.05, "isotope": "2H", "quadrupole_coupling_size_MHz": 0.184, "highest_NQR_line_MHz": 0.141}, "O1": {"Vzz_1e21_V_per_m2": 12.2, "asymmetry": 0.19, "isotope": "17O", "quadrupole_coupling_size_MHz": 7.54, "highest_NQR_line_MHz": 2.24}, "O2": {"Vzz_1e21_V_per_m2": 11.5, "asymmetry": 0.19, "isotope": "17O", "quadrupole_coupling_size_MHz": 7.14, "highest_NQR_line_MHz": 2.13}, "N": {"Vzz_1e21_V_per_m2": -9.85, "asymmetry": 0.35, "Vzz_axis": "at 71° to the line to its nearest atom, an H", "isotope": "14N", "quadrupole_coupling_size_MHz": 4.87, "highest_NQR_line_MHz": 4.08}, "S": {"Vzz_1e21_V_per_m2": 3.11, "asymmetry": 0.36, "isotope": "33S", "quadrupole_coupling_size_MHz": 5.22, "highest_NQR_line_MHz": 2.67}}}, "ground_state": {"method": "r²SCAN+rVV10", "program": "dft", "energy_above_hull_meV_per_atom": 207, "magnetic_order": "none"}, "notes_on_the_results": {"notes": ["By Löwdin's projections, N's p orbital along the axis of Vzz holds 1.74 electrons, and the two across it 1.24 each on average. These counts move charge from anions to cations, so they compare only between sites with like neighbours, and to about 0.03 electron. In our tests such counts followed large changes of a gradient, but not always those of about 10%.", "The remaining notes are on the crystal's structure and ground state.", "Its volume ends 6% smaller than in the measured structure from which it began. The calculation leaves out thermal and zero-point expansion."]}, "run_times": {"this_property": ["r²SCAN+rVV10 single point with electric field gradients (54 atoms, 80 k-points): 21 s on 16 vCPUs (AMD EPYC).", "r²SCAN+rVV10 single point (54 atoms, 80 k-points): 36 s on 16 vCPUs (AMD EPYC).", "Together these used 15 vCPU-minutes."]}}